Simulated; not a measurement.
{"formula": "Ta4C2PS", "space_group": "P-6m2", "property": "optical response and colour of a metal", "method": {"name": "r²SCAN", "program": "dft", "known_error": "In our tests on 21 metals, its reflectance near 633 nm missed the measured one by 4 percentage points in the median, but by 19 to 28 in copper, TiN and AuAl₂, and in an earlier test by 38 in VN."}, "notes": ["The spectrum is that of independent particles, without local fields or spin–orbit coupling. The free electrons' damping isn't calculated, but taken as 0.1 eV. The transitions between bands are smeared by 0.1 eV, and their lifetimes, which would smooth peaks and dips, are left out.", "A reflectance is a flat surface's at normal incidence, and the colour is that of its mirror reflection in daylight. They and ε are means over polarisations. The film is free-standing and has that mean ε, and the sunlight is AM1.5G. The sphere is far smaller than the wavelength, and a value for a range is a mean over photon energy.", "The lowest plasmon is taken as the first energy at which ε₁ rises through zero with an ε₂ under 2, or under 5 if that zero is sharp. The strongest peak of energy loss can lie far higher. Over 8 eV ε₁ often grazes zero, so the plasmon can be many eV wide, and another zero could have counted. Its energy hasn't been tested against measurement."], "structure": {"cell": {"a": 3.306, "c": 11.464}, "sites": [["Ta", "2g", 0, 0, 0.3429], ["Ta", "2h", "1/3", "2/3", 0.1499], ["C", "2i", "2/3", "1/3", 0.2502], ["P", "1a", 0, 0, 0], ["S", "1d", "1/3", "2/3", 0.5]], "relaxed_in": "r²SCAN", "starting_structure": "a calculated one from the Open Quantum Materials Database"}, "values": {"unscreened_plasma_energy_of_free_electrons_eV": 5.03, "least_unscreened_plasma_energy_over_polarisations_eV": 3.48, "polarisation_of_plasmon_and_onset": "across c", "lowest_plasmon_eV": 22.93, "interband_onset_eV": null, "reflectance_percent": {"450 nm": 45, "550 nm": 51, "633 nm": 59, "650 nm": 61}, "permittivity_at_633_nm": {"ε1": -6.8, "ε2": 15}, "interband_ε2": {"0.5 eV": 38, "0.75 eV": 44, "1 eV": 64, "1.25 eV": 46, "1.5 eV": 31, "2 eV": 14, "3 eV": 11, "5 eV": 10}, "plasmonic_quality_−ε1/ε2_at_633_nm": 0.45, "colour_CIELAB": {"L*": 77, "a*": 3, "b*": 7, "C*": 8}, "sunlight_absorbed_by_an_opaque_piece_percent": 38, "daylight_through_a_10_nm_film_percent": 30, "width_of_hyperbolic_range_eV": 0.0, "absorption_of_a_small_sphere_in_water_um2_per_um3": {"400 to 700 nm": 19, "700 to 1350 nm": 3.8}, "mean_interband_ε2_from_800_to_2500_nm": 46}, "ground_state": {"method": "r²SCAN", "program": "dft", "energy_above_hull_meV_per_atom": 89, "magnetic_order": "none"}, "notes_on_the_results": {"notes": ["The free electrons' plasma energy is 5.03 eV (5.6 across c and 3.5 along c). The plasmon is given for light polarised across c, where the crystal conducts best. That polarisation's ε₁ first rises through zero at 2.88 eV, but with an ε₂ of 9.9 that is too damped to count as a plasmon. The lowest zero that is sharp, or has little loss, is the plasmon at 22.93 eV.", "Up to 8 eV, the mean ε₂ of the transitions between bands has a local peak of 65 at 1.0 eV. For light polarised across c, the ε₂ of the transitions between bands is already over 1 at 0.3 eV, the lowest energy that is looked at, so no onset is given. A clear window, in which it stays under 1 just above the plasmon, is looked for only where the plasmon lies under 5 eV.", "At 633 nm, by axis, ε is −4.6 + 12i across c and −11 + 20i along c. Depending on the polarisation, it reflects 55% across c and 66% along c, a contrast of 11 points.", "The absorption of a small sphere of it in water has no strong, clear peak between 0.5 and 5 eV, but rises to 38 μm² per μm³ by 5 eV. The sphere's plasmon needs ε₁ near −3.5 and a small ε₂.", "From 4.25 eV to 5.84 eV, ε₁ is negative for one polarisation and positive for another, and that is the widest of several such stretches. But to count as hyperbolic it has to be larger in size than ε₂ in both, and no such range is 0.05 eV wide. Within that stretch it comes nearest at 4.52 eV, where ε is 3.2 + 9.6i across c and −3.1 + 12i along c."]}, "run_times": {"this_property": ["r²SCAN single point with independent-particle optics (8 atoms, 676 k-points, 93 bands, k·p interpolation between the k-points): 67 s on 4 vCPUs (Intel Xeon)."]}}